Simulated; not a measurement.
{"formula": "Ru2GaSn", "space_group": "P4/mmm", "property": "Mössbauer parameters", "of": {"nucleus": "119Sn"}, "method": {"name": "r²SCAN", "program": "dft", "known_error": "In our tests its isomer shifts missed 27 measured ones by 0.12 mm/s on average, and its splittings were typically a quarter off, and too large for tin(II)."}, "notes": ["The parameters are for atoms at rest. Velocities are for the γ ray of 23.87 keV. The splitting has the sign of eQVzz, for the excited level's tabulated quadrupole moment Q of −132 mb (Stone, IAEA, INDC(NDS)-0833, 2021).", "The isomer shift is against CaSnO₃ or SnO₂, from the density at the nucleus by a straight line that is fitted to the measured shifts of 27 sites. How well it ranks similar crystals hasn't been tested.", "Spin–orbit coupling is left out, which can move the gradients at and beside Sn. In our tests it moved some heavy elements' by next to nothing, and Bi's in Bi₂Se₃ by over half."], "structure": {"cell": {"a": 4.384, "c": 3.119}, "sites": [["Ru", "2e", 0, 0.5, 0.5], ["Ga", "1a", 0, 0, 0], ["Sn", "1c", 0.5, 0.5, 0]], "relaxed_in": "r²SCAN", "starting_structure": "a calculated one from the Alexandria database"}, "values": {"sites": {"Sn": {"isomer_shift_mm_per_s": 1.22, "quadrupole_splitting_mm_per_s": -0.14, "Vzz_1e21_V_per_m2": 1.68, "asymmetry": 0, "Vzz_axis": "along c"}}}, "ground_state": {"method": "r²SCAN", "program": "dft", "energy_above_hull_meV_per_atom": 39, "magnetic_order": "none"}, "notes_on_the_results": {"notes": ["By Löwdin's projections, Sn's valence shell holds 1.12 s and 2.53 p electrons, of which the p orbital along the axis of Vzz holds 0.83 electrons, and the two across it 0.85 each on average. These counts move charge from anions to cations, so they compare only between sites with like neighbours, and to about 0.03 electron. In our tests an imbalance of under 0.2 electron followed the gradient poorly. In a few test crystals an s electron was worth about +3.6 mm/s of shift, and a p electron −0.4.", "The remaining notes are on the crystal's structure and ground state.", "Another structure of this formula, one built by analogy with a form of Ru₂GaGe, in space group Fm-3m, lies 18 meV per atom below the crystal."]}, "run_times": {"this_property": ["r²SCAN single point with electric field gradients (4 atoms, 16,200 k-points): 12 s on 16 vCPUs (Intel Xeon).", "r²SCAN single point with electric field gradients (4 atoms, 6,422 k-points): 21 s on 4 vCPUs (Intel Xeon).", "r²SCAN single point (4 atoms, 3,388 k-points): 18 s on 4 vCPUs (Intel Xeon).", "Together these used 5.8 vCPU-minutes."]}}